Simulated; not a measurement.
{"property": "core-level binding energies and their shifts (XPS)", "surface": "hydroxylated monoclinic ZrO₂(-111), with 4.5 bridging OH per nm²", "species": "MoOCl4 (tetrachlorooxomolybdenum), adsorbed whole. Its Mo is bonded to 2 O of the surface; 2 of its Cl are each bonded to 1 Zr of the surface. It accepts 1 hydrogen bond. Within the slab 1 Zr–O bond opened.", "structure_from": "r²SCAN+rVV10 in our DFT code relaxed it, after a search with a learned potential. It's the lowest structure found in which the adsorbate stays whole, and its reactions, which may lead lower, weren't searched for. In that functional it lies at -2.44 eV from the clean slab and the free adsorbate.", "series": ["Core levels after adsorption of compounds of Mo on hydroxylated monoclinic ZrO₂(-111), with 4.5 bridging OH per nm², changing the ligands", "Core levels after adsorption of MoOCl4 on hydroxylated crystalline oxides, changing the oxide"], "slab": "The slab was cut from the bulk crystal, with 3 trilayers, of which the lowest is held. Water was split on it, at places that were sought with the learned potential PET-MAD and ranked in r²SCAN+rVV10. Its back has the same ending, which is held too. Here its cell has 12 H, 79 O, 36 Zr, Mo and 4 Cl in all, on 1.33 nm², which makes 0.75 of the added species per nm². Every OH bridges two Zr, whereas half of those on the like face of HfO₂ are terminal, so the two differ in their sites as well as their cation.", "definition": "A binding energy is the energy that takes one electron out of that atom's core shell, with the other electrons relaxed and the nuclei held, as in the main line of an X-ray photoelectron spectrum (XPS). It counts from the clean face's vacuum level, with the substrate's own lines held where they are on the clean face, as spectra are aligned in practice. A measured spectrum counts from the sample's Fermi level, and so lies several eV lower, so it's the distances between the lines here, the substrate's included, that compare with one. A shift is this line less the other, so that a positive one is a higher binding energy. Its initial-state part is the change in the depth of the shell's Kohn–Sham level without a hole, and its final-state part is the rest, which is negative where the hole is better screened. Satellites, multiplets and vibrations are left out.", "method": "Plane-wave PAW DFT in VASP 6.6.1, in r²SCAN, HSE06 and PBEsol, all on that one structure, with a cutoff of 450 eV, real-space projectors, Gaussian smearing of 0.05 eV, the Γ point, and the Coulomb kernel cut off across the vacuum. The PAW files are H, O, Zr_sv, Mo_sv and Cl_GW. Each energy is the difference of two self-consistent total energies, with and without the hole (ΔSCF). The hole is spherical and has no spin, and the rest of the core is frozen. The runs have no spin. The electron leaves the slab. Our own classical correction turns the thin slab, with a hole in every cell, into a thick solid with one hole. It treats the hole as a charge in a layered dielectric (after Komsa and Pasquarello, Phys. Rev. Lett. 110, 095505, 2013), whose permittivity is the slab's own answer to a field in r²SCAN. With a hole the bands' fillings are held, with few or no empty bands, so VASP's warnings of too few bands and of their order are expected. The energy is minimised until a step gains under 3 meV, or for at most 16 steps (twice, if those still gain over 30), in PBEsol from the ground state's orbitals, and then in each other functional from the last one's. That aims at the state which grows out of the ground state, though where the hole pulls an empty level down, electrons can drift into it. Charges are Bader's, from critic2, and count the hole's own. They're only a rough guide to a shift, since a hole makes its atom's basin swell, and the border between two atoms of one element moves easily. So a species' gain of Bader electrons overstates what the hole draws from the slab, most of all where its atom is bonded to the surface. A bond here is a distance within about 0.4 Å of the sum of two covalent radii.", "scale": "", "known_errors": "Our lab check was on OH, water and small molecules on oxides, half of them on TiO₂. r²SCAN missed 14 measured shifts between two lines of one element in one sample by 0.30 eV on average, or 11% of their mean size (HSE06 by 0.31 eV and PBEsol by 0.29 eV), and by 1.1 at most, and had the right sign in 14 of the 14 of 0.2 eV or more. It missed 4 distances between lines of unlike elements by 0.34 eV on average, or 0.16% (HSE06 by 0.26 eV and PBEsol by 0.53 eV), and by 0.5 at most. That met our own marks. It had no case like this one, with such a species on this sort of substrate, so these values' errors may be larger. A transition metal's own line in a compound is less sure: r²SCAN missed 6 measured shifts of Ti, Cr, Fe and Co between gases by 0.45 eV on average, or 18% (HSE06 by 0.30 eV). The scale of Mo and Zr is set in a metallic crystal, and carries over to other materials less well. On such scales r²SCAN's binding energies of gases were off from measurements by -0.1 to +0.1 eV for Sn, -1.2 to -0.3 eV for Ti, -1.1 to -0.3 eV for Cr, +0.3 to +0.4 eV for Fe and +0.2 to +0.9 eV for Co (at most 0.3%), and no other element was tested. A distance between such a line and another element's has that error too, and shifts between like compounds should be surer. On the molecules by which we chose the PAW files, r²SCAN's shifts differed on average from those of all-electron PySCF, whose whole core relaxes, by 0.17 eV for Mo (3%; 4 molecules; 0.04 eV in the final-state part alone), 0.09 eV for Cl (3%; 7 molecules; 0.03 eV in the final-state part alone), 0.03 eV for O (2%; 8 molecules; 0.05 eV in the final-state part alone) and 0.05 eV for Zr (2%; 4 molecules; 0.05 eV in the final-state part alone). In tests on a few insulators and semiconductors, a line moved by 0.03 eV on average and 0.16 at most with the holes twice as far apart, at the same coverage (21 holes, in PBEsol); by 0.03 eV on average and 0.10 at most with a thicker slab (9 holes, in PBEsol); by 0.01 eV on average and 0.08 at most with a finer k-mesh (15 holes, in PBEsol); by 0.03 eV on average and 0.13 at most with a cutoff of 600 eV and exact projectors (9 holes, in r²SCAN). Between our thin slabs of one compound, the distance of the substrate's own lines from each other varies by up to about 0.4 eV (0.7 in SrTiO₃). No shift of a surface species from a free molecule was checked against measurements, and such a one also has the error of the face's vacuum level. The lines are for this coverage, and include the field of the species in the other cells. In three PBEsol tests outside metals, a quarter of the coverage moved a line by 0.14 to 0.37 eV, or 14 to 27% of the species' change to the vacuum level. A line also depends on its structure: bonds 0.02 Å shorter moved one molecule's Hf 4f by 0.22 eV.", "substrate": {"about": "Its own lines are of a hole on one atom near the clean slab's middle, which is only 5 Å under its outermost atoms, moved by their initial-state shifts to the mean of that element's atoms there.", "binding_energy_eV": {"Zr 3d5/2": {"r²SCAN": 186.1, "HSE06": 186.12, "PBEsol": 185.78}, "O 1s": {"r²SCAN": 534.66, "HSE06": 534.63, "PBEsol": 534.83}}, "standard_deviation_of_those_atoms'_levels_in_r²SCAN_eV": {"Zr": 0.05, "O": 0.22}, "electronic_permittivity_in_the_slab's_middle_in_r²SCAN": 4.9, "change_of_the_vacuum_level_from_the_clean_face's_in_r²SCAN_eV": 1.15}, "lines": [{"line": "Mo 3d5/2", "atom": "Mo1", "which_is": "Mo in MoOCl4, bonded to O and 4 Cl, and to 2 O of the surface", "atoms_like_it_with_itself": 1, "bond_lengths_ang": {"O": [1.68], "Cl": [2.33, 2.44, 2.55, 2.6], "surface O": [2.06, 2.07]}, "height_over_the_clean_face's_outermost_heavy_atom_ang": 1.3, "doubt": "Its energy was slow to settle, probably as electrons drifted into a level that the hole pulls down. So every functional's value may include some or all of that transfer, and a measured line may be split, or lie higher. The functionals differ by over 1 eV, which is far more than usual.", "binding_energy_eV": {"r²SCAN": 237.54, "HSE06": 238.31, "PBEsol": 237.01}, "shifts": [{"from": "free MoOCl4's Mo bonded to O and 4 Cl", "eV": {"r²SCAN": -2.54, "HSE06": -2.48, "PBEsol": -2.52}, "initial-state_part_in_r²SCAN_eV": -0.96, "final-state_part_in_r²SCAN_eV": -1.58}], "in_r²SCAN": {"bader_charge_without_and_with_the_hole_e": [2.49, 2.11], "species'_gain_of_bader_electrons_with_the_hole": 0.51, "correction_for_the_hole's_images_already_included_eV": 2.62}}, {"line": "Cl 2p3/2", "atom": "Cl2", "which_is": "Cl in MoOCl4, bonded to Mo, and to Zr of the surface", "atoms_like_it_with_itself": 2, "bond_lengths_ang": {"Mo": [2.6], "surface Zr": [2.64]}, "height_over_the_clean_face's_outermost_heavy_atom_ang": 1.4, "binding_energy_eV": {"r²SCAN": 203.07, "HSE06": 203.13, "PBEsol": 203.13}, "shifts": [{"from": "free MoOCl4's Cl bonded to Mo", "eV": {"r²SCAN": -2.72, "HSE06": -2.71, "PBEsol": -2.68}, "initial-state_part_in_r²SCAN_eV": -1.85, "final-state_part_in_r²SCAN_eV": -0.87}], "in_r²SCAN": {"bader_charge_without_and_with_the_hole_e": [-0.66, 0.03], "species'_gain_of_bader_electrons_with_the_hole": 0.21, "range_of_the_like_atoms'_initial-state_shifts_from_this_one_eV": [0.0, 0.35], "correction_for_the_hole's_images_already_included_eV": 2.62}}, {"line": "O 1s", "atom": "O3", "which_is": "O in MoOCl4, bonded to Mo", "atoms_like_it_with_itself": 1, "bond_lengths_ang": {"Mo": [1.68]}, "hydrogen_bonds": ["accepted from O, 1.86 Å from the H"], "height_over_the_clean_face's_outermost_heavy_atom_ang": 1.1, "binding_energy_eV": {"r²SCAN": 536.24, "HSE06": 536.39, "PBEsol": 536.24}, "shifts": [{"from": "the substrate's own line", "eV": {"r²SCAN": 1.58, "HSE06": 1.75, "PBEsol": 1.42}, "initial-state_part_in_r²SCAN_eV": 2.16, "final-state_part_in_r²SCAN_eV": -0.58}, {"from": "free MoOCl4's O bonded to Mo", "eV": {"r²SCAN": -2.88, "HSE06": -2.84, "PBEsol": -2.87}, "initial-state_part_in_r²SCAN_eV": -1.4, "final-state_part_in_r²SCAN_eV": -1.48}], "in_r²SCAN": {"bader_charge_without_and_with_the_hole_e": [-0.76, -0.55], "species'_gain_of_bader_electrons_with_the_hole": 0.34, "correction_for_the_hole's_images_already_included_eV": 2.64}}, {"line": "Cl 2p3/2", "atom": "Cl4", "which_is": "Cl in MoOCl4, bonded to Mo", "atoms_like_it_with_itself": 2, "bond_lengths_ang": {"Mo": [2.44]}, "height_over_the_clean_face's_outermost_heavy_atom_ang": 2.8, "binding_energy_eV": {"r²SCAN": 202.84, "HSE06": 202.92, "PBEsol": 202.93}, "shifts": [{"from": "free MoOCl4's Cl bonded to Mo", "eV": {"r²SCAN": -2.95, "HSE06": -2.92, "PBEsol": -2.88}, "initial-state_part_in_r²SCAN_eV": -1.92, "final-state_part_in_r²SCAN_eV": -1.03}], "in_r²SCAN": {"bader_charge_without_and_with_the_hole_e": [-0.5, 0.09], "species'_gain_of_bader_electrons_with_the_hole": 0.24, "range_of_the_like_atoms'_initial-state_shifts_from_this_one_eV": [0.0, 0.18], "correction_for_the_hole's_images_already_included_eV": 2.78}}, {"line": "Zr 3d5/2", "atom": "Zr5", "which_is": "surface Zr bonded to 6 O, and to Cl of the species", "atoms_like_it_with_itself": 2, "bond_lengths_ang": {"O": [2.06, 2.07, 2.08, 2.15, 2.27, 2.34], "species Cl": [2.68]}, "height_over_the_clean_face's_outermost_heavy_atom_ang": -1.5, "binding_energy_eV": {"r²SCAN": 186.18, "HSE06": 186.22, "PBEsol": 185.85}, "shifts": [{"from": "the substrate's own line", "eV": {"r²SCAN": 0.08, "HSE06": 0.1, "PBEsol": 0.07}, "initial-state_part_in_r²SCAN_eV": 0.09, "final-state_part_in_r²SCAN_eV": -0.01}], "in_r²SCAN": {"bader_charge_without_and_with_the_hole_e": [2.63, 2.67], "range_of_the_like_atoms'_initial-state_shifts_from_this_one_eV": [0.0, 0.25], "correction_for_the_hole's_images_already_included_eV": 2.36}}, {"line": "O 1s", "atom": "O6", "which_is": "surface O bonded to 3 Zr, and to Mo of the species", "atoms_like_it_with_itself": 1, "bond_lengths_ang": {"Zr": [2.3, 2.34, 2.43], "species Mo": [2.07]}, "height_over_the_clean_face's_outermost_heavy_atom_ang": -0.7, "binding_energy_eV": {"r²SCAN": 535.05, "HSE06": 535.1, "PBEsol": 535.21}, "shifts": [{"from": "the substrate's own line", "eV": {"r²SCAN": 0.39, "HSE06": 0.47, "PBEsol": 0.38}, "initial-state_part_in_r²SCAN_eV": 0.69, "final-state_part_in_r²SCAN_eV": -0.3}], "in_r²SCAN": {"bader_charge_without_and_with_the_hole_e": [-1.24, -0.81], "correction_for_the_hole's_images_already_included_eV": 2.5}}, {"line": "O 1s", "atom": "O7", "which_is": "surface O bonded to H and Zr, and to Mo of the species", "atoms_like_it_with_itself": 1, "bond_lengths_ang": {"H": [0.97], "Zr": [2.17], "species Mo": [2.06]}, "height_over_the_clean_face's_outermost_heavy_atom_ang": 0.2, "binding_energy_eV": {"r²SCAN": 536.41, "HSE06": 536.46, "PBEsol": 536.44}, "shifts": [{"from": "the substrate's own line", "eV": {"r²SCAN": 1.75, "HSE06": 1.82, "PBEsol": 1.61}, "initial-state_part_in_r²SCAN_eV": 1.24, "final-state_part_in_r²SCAN_eV": 0.51}], "in_r²SCAN": {"bader_charge_without_and_with_the_hole_e": [-1.23, -0.82], "correction_for_the_hole's_images_already_included_eV": 2.57}}], "agreement_of_the_functionals": {"shifts_whose_sign_they_agree_on": 7, "shifts_whose_sign_they_disagree_on": 0, "other_shifts_within_0.1_eV_of_zero_in_one_or_more": 1, "their_mean_span": "0.11 eV, or 6% of the shifts' mean size"}, "clean_face's_top_atoms'_binding_energies_in_r²SCAN_eV": ["O bonded to H and 2 Zr, 0.0 Å deep: 535.68", "O bonded to H and 2 Zr, 0.3 Å deep: 536.22", "Zr bonded to 7 O, 1.2 Å deep: 186.55", "O bonded to 3 Zr, 1.2 Å deep: 534.07", "Zr bonded to 6 O, 1.7 Å deep: 185.88", "O bonded to 4 Zr, 2.6 Å deep: 534.58", "Zr bonded to 7 O, 2.0 Å deep: 186.24", "O bonded to 3 Zr, 1.8 Å deep: 534.34", "O bonded to 3 Zr, 2.8 Å deep: 534.17"], "structure": {"about": "In Å, with z along the outward normal. The atoms with lines are numbered, and the rest of the species and the slab's nearest atoms follow.", "cell_ang": [[11.97, 0.0, 0.0], [-4.981, 11.115, 0.0], [0.0, 0.0, 24.0]], "atoms": ["Mo1 0.00 0.00 0.00", "Cl2 1.56 2.08 0.13", "O3 -1.07 -1.27 -0.22", "Cl4 -1.57 1.17 1.47", "Zr5 1.24 -2.07 -2.83", "O6 0.60 0.02 -1.98", "O7 -1.06 1.37 -1.11", "Cl 1.91 -1.67 -0.27", "Cl 0.83 -0.40 2.14", "H -1.71 1.83 -0.55", "H -2.48 -2.24 -0.97", "O 1.17 -2.45 -4.85", "O 3.18 -1.44 -3.18", "O -0.06 -3.57 -2.23", "O 2.44 -3.83 -2.54", "Zr -1.38 0.47 -3.06", "O -0.83 -1.50 -3.59", "Zr 1.76 2.08 -2.51", "H 3.57 0.92 -0.74", "O -2.49 2.28 -3.20", "O -0.01 1.99 -3.81", "O -3.01 -2.75 -1.60", "O 3.47 0.96 -1.70", "H 4.71 -1.51 -0.86", "O -3.24 -0.11 -2.55", "O 0.62 3.88 -2.23", "O 2.71 1.19 -4.10", "Zr -1.18 3.87 -3.29", "Zr 4.37 -3.23 -3.03", "Zr 0.93 -5.47 -2.55", "Zr -1.86 -3.53 -3.29", "Zr -0.56 -1.48 -5.73", "O 3.13 3.62 -2.56"]}, "run_times": ["the ground state of a slab in VASP, in PBEsol and then r²SCAN and then HSE06, with its answer to a field (132 atoms): 4,928 s on 16 vCPUs (Intel Xeon).", "a core hole of a slab in VASP, in PBEsol and then r²SCAN and then HSE06, 7 runs (132 atoms): 2,025 to 3,366 s each on 16 vCPUs (AMD EPYC, Intel Xeon)."]}